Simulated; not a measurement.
{"formula": "KPN2", "space_group": "I-42d", "property": "band gap under pressure", "method": {"name": "r²SCAN, from cells of slightly less and more volume with the shape and atoms relaxed, at 0 K", "program": "dft", "known_error": "In our tests of r²SCAN on nine mostly stiff crystals without moments, the gap's dE/d ln V was on average 1.0 eV from the measured one and its dE/dP 7 meV per GPa, though a soft crystal's error per GPa can be many times that."}, "notes": ["The remaining notes are on the crystal's structure and ground state.", "The gap in r²SCAN is typically 20 to 30% too narrow, by our tests."], "structure": {"cell": {"a": 5.229, "c": 7.239}, "sites": [["K", "4a", 0, 0, 0], ["P", "4b", 0, 0, 0.5], ["N", "8d", 0.43, 0.25, 0.125]], "relaxed_in": "r²SCAN", "starting_structure": "a calculated one, made by putting other elements into a structure from the Materials Project or the Crystallography Open Database and relaxing it with the learned potential PET-OMat"}, "values": {"gap_slope_with_pressure_meV_per_GPa": 10.7, "gap_slope_with_log_volume_eV": -1.64, "least_direct_gap_slope_with_log_volume_eV": -1.64, "hydrostatic_bulk_modulus_GPa": 153}, "ground_state": {"method": "r²SCAN", "program": "dft", "energy_above_hull_meV_per_atom": 0, "band_gap_eV": 4.43, "magnetic_order": "none"}, "notes_on_the_results": {"notes": ["With 2% less and more volume (steps of 0.02 in ln V), and the shape and atoms relaxed, the pressure changes by +3.17 and −2.96 GPa, which is a bulk modulus of 153 GPa. Each 1% of volume changes a by 0.28% and c by 0.45%.", "The r²SCAN gap changes by +30 meV when squeezed and by −36 meV when stretched, so dE/d ln V is −1.64 eV and dE/dP is 10.7 meV per GPa.", "The gap stays direct, so the least direct gap has nearly the same slope."]}, "run_times": {"this_property": ["r²SCAN relaxation in a fixed cell, 5 runs (8 atoms, 7×7×7 k-mesh): from 12 s (1 step) to 18 s (3 steps) on 4 vCPUs (Intel Xeon), summing to 76 s.", "r²SCAN single point with band energies, 3 runs (8 atoms, 5×5×5 k-mesh, bands at 37 k-points): 10 to 13 s each on 4 vCPUs (Intel Xeon), summing to 34 s.", "Together these used 7.3 vCPU-minutes."]}}